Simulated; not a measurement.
{"formula": "Sc6RhIn2", "space_group": "P-62m", "property": "magnetic ground state among collinear orders", "method": {"name": "r²SCAN", "program": "dft", "known_error": "On metals with no moment on V to Ni or in an f shell in our tests, it told rightly whether a magnet has a net moment or is an antiferromagnet in 4 of 7, gave moments to 7 of 18 that have no magnetic order, and made weak magnets' moments several times too large. Its competing phases and elements may have used any of our builds. Put on one zero, their energies agreed within 0.13 meV per atom in nine of ten, but about one magnetic run in fifty ended in another state."}, "notes": ["The moments are spins alone, and a site's is that within a sphere whose radius is about 0.4 of its atom's shortest bond.", "A label such as Sc1 counts that element's sites, in the structure's order.", "The polarisation is averaged over about 0.1 eV.", "r²SCAN can give a metal moments that are too large, or that the real one lacks, and can choose the wrong order."], "caution": "Some of these results are doubtful; see the notes after them.", "structure": {"cell": {"a": 8.166, "c": 3.525}, "sites": [["Sc", "3f", 0.3911, 0, 0], ["Sc", "3g", 0.7561, 0, 0.5], ["Rh", "1a", 0, 0, 0], ["In", "2d", "1/3", "2/3", 0.5]], "relaxed_in": "r²SCAN", "starting_structure": "a calculated one from the Alexandria database"}, "values": {"magnetic_order": "ferromagnetic", "kind_of_order_is_decided_in_this_method": true, "net_moment_μB_per_formula_unit": 2.51, "magnetisation_T": 0.14, "site_moments_μB": {"Sc1": 0.31, "Sc2": 0.14, "Rh": 0.08, "In": -0.06}, "spin_polarisation_at_fermi_level_percent": 49, "list_of_orders": [{"order": "parallel spins", "energy_meV_per_magnetic_atom": 0}, {"order": "spins opposed in half of the Sc1–Sc1 pairs at 3.53 Å", "energy_meV_per_magnetic_atom": 42}, {"order": "another order (0.3 μB on only 1/6 of the Sc)", "energy_meV_per_magnetic_atom": 48}, {"order": "no moments", "energy_meV_per_magnetic_atom": 77}]}, "ground_state": {"method": "r²SCAN", "program": "dft", "energy_above_hull_meV_per_atom": 26}, "notes_on_the_results": {"notes": ["By their coarse meshes of k-points, the list's energies can be several meV off.", "This is the lowest state found from eight collinear starts. The list's distances and energies, per magnetic atom, are from rougher runs with fewer k-points, on the structure relaxed from parallel spins. With the two compared states relaxed and with the full k-points, the best other state lies 43 meV per magnetic atom higher. The atoms that count as magnetic here are half of the Sc."]}}